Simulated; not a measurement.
{"formula": "Cs2HgSn3Br8", "space_group": "R3m", "property": "electric field gradients and quadrupole couplings", "method": {"name": "r²SCAN+rVV10", "program": "dft", "known_error": "These runs use's own PAW data, which differ from the ground state's."}, "notes": ["The gradients are for atoms at rest. Vzz is the tensor's principal value of largest size. A coupling is the size of eQVzz/h, for the isotope's tabulated quadrupole moment Q (Stone, IAEA, INDC(NDS)-0833, 2021). A site's number counts its element's sites in the structure's order.", "Spin–orbit coupling is left out, which can move the gradients at and beside Hg and Sn. In our tests it moved some heavy elements' by next to nothing, and Bi's in Bi₂Se₃ by over half.", "We haven't compared a gradient at Hg with measurement, so the known error doesn't cover it.", "The remaining notes are on the crystal's structure and ground state.", "The gap of a halide in r²SCAN+rVV10 is typically 25 to 35% too narrow, by our tests."], "values": {"sites": {"Cs1": {"Vzz_1e21_V_per_m2": -11.1, "asymmetry": 0.0, "isotope": "133Cs", "quadrupole_coupling_size_MHz": 0.921, "highest_NQR_line_MHz": 0.197}, "Cs2": {"Vzz_1e21_V_per_m2": -9.13, "asymmetry": 0.0, "isotope": "133Cs", "quadrupole_coupling_size_MHz": 0.757, "highest_NQR_line_MHz": 0.162}, "Hg": {"Vzz_1e21_V_per_m2": -6.3, "asymmetry": 0.0, "Vzz_axis": "along c (towards a neighbouring Br)", "isotope": "201Hg", "quadrupole_coupling_size_MHz": 58.9, "highest_NQR_line_MHz": 29.5}, "Sn": {"Vzz_1e21_V_per_m2": 4.36, "asymmetry": 0.46}, "Br1": {"Vzz_1e21_V_per_m2": -0.39, "asymmetry": 0.0, "isotope": "79Br", "quadrupole_coupling_size_MHz": 2.91, "highest_NQR_line_MHz": 1.45}, "Br2": {"Vzz_1e21_V_per_m2": 0.89, "asymmetry": 0.0, "isotope": "79Br", "quadrupole_coupling_size_MHz": 6.63, "highest_NQR_line_MHz": 3.31}, "Br3": {"Vzz_1e21_V_per_m2": -14.1, "asymmetry": 0.04, "isotope": "79Br", "quadrupole_coupling_size_MHz": 105, "highest_NQR_line_MHz": 52.5}, "Br4": {"Vzz_1e21_V_per_m2": -16.1, "asymmetry": 0.06, "isotope": "79Br", "quadrupole_coupling_size_MHz": 120, "highest_NQR_line_MHz": 60.2}}}, "structure": {"cell": {"a": 8.62, "c": 27.278}, "sites": [["Cs", "3a", 0, 0, 0], ["Cs", "3a", 0, 0, 0.3574], ["Hg", "3a", 0, 0, 0.6462], ["Sn", "9b", 0.1638, 0.8362, 0.8352], ["Br", "3a", 0, 0, 0.2308], ["Br", "3a", 0, 0, 0.773], ["Br", "9b", 0.1561, 0.8439, 0.1037], ["Br", "9b", 0.1743, 0.8257, 0.5634]], "relaxed_in": "r²SCAN+rVV10", "starting_structure": "a calculated one from the Alexandria database"}, "ground_state": {"method": "r²SCAN+rVV10", "program": "dft", "energy_above_hull_meV_per_atom": 137, "magnetic_order": "none"}, "run_times": {"this_property": ["r²SCAN+rVV10 single point with electric field gradients (14 atoms, 108 k-points): 73 s on 4 vCPUs (Intel Xeon)."]}}